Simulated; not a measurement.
{"material": "amorphous Al₇₈Y₂₂ oxide", "family": "amorphous high-κ oxides", "design": {"base": "Al", "second": "Y", "second_percent": 22, "third": null, "third_percent": 0, "fourth": null, "fourth_percent": 0, "nitrogen": 0}, "nominal_atomic_percent": {"Al": 31.2, "O": 60.0, "Y": 8.8}, "method": "One cell of this glass, which learned potentials quenched from the melt and DFT then relaxed. One cell's values scatter about the glass's. Springs kept the hot anions from pairing. So fast a quench leaves more disorder than a real glass has, and the composition may really crystallise or unmix. VASP then calculated the cells in r²SCAN+rVV10 at one k-point, without spin. A cell counts as relaxed if no force is over 0.15 eV/Å. A learned potential proposes how the ions follow a strain or a field, and directions in which it slides are pinned. That can leave one cell's modulus a fifth too high. The moduli are Voigt's averages, an upper bound. Neighbours are counted within 1.32 times the cation's usual distance to its three nearest anions, and their means are over the cations. The mean bond length averages each kind of bond's median. The formation energy is from the elements' crystals and molecules, whose runs had their own cutoff and k-meshes, with no correction. The electrons' responses are plain r²SCAN's. The spectrum is of independent electrons on a finer mesh, with the empty bands raised by HSE06's shift. Tauc's line is fitted where α is 30,000 to 200,000 per cm, and no gap is given where it ends well below the cells' lowest transitions. The index is at 633 nm, from ε∞ in a finite field, with that spectrum's dispersion.", "check_against_measurements": {"summary": "Against measurements on dense films and bulk glasses of oxides and oxynitrides, this method's mean error, and its root-mean-square error in a change, were: density 1% low and 5% (45 cases); Young's modulus 18% low and 21% (29 cases); index 1% high and 3% (34 cases); dielectric constant κ 3% low and 37% (76 cases); Tauc gap 13% low and 23% (31 cases, and 1 with no value). Over amorphous materials of all sorts, they were 1% high and 2% for 50 bond lengths, and 1% high and 13% for 53 coordination numbers. No formation energy or thermal conductivity was compared.", "properties": {"density": {"bar": "met", "least_change_taken_as_resolved": "12%"}, "Young's modulus": {"bar": "missed, with an error in a change of 21% (23% among films), against a bar of 11% and 64% for predicting no change", "least_change_taken_as_resolved": "26%"}, "refractive index": {"bar": "missed, with an error in a change of 4.1% among films, against a bar of 3.5% and 19% for predicting no change", "least_change_taken_as_resolved": "7%"}, "dielectric constant κ": {"bar": "missed, with an error in a change of 37% (45% among films), against a bar of 15% and 90% for predicting no change", "least_change_taken_as_resolved": "57%"}, "Tauc gap": {"bar": "missed, with an error in a change of 23%, against a bar of 9% and 39% for predicting no change", "least_change_taken_as_resolved": "26%"}, "mean bond length": {"bar": "missed, with an error in a change of 2.7% among films, against a bar of 2% and 22% for predicting no change", "least_change_taken_as_resolved": "4%"}, "mean coordination number": {"bar": "missed, with an error in a change of 13% (15% among films), against a bar of 10% and 69% for predicting no change", "least_change_taken_as_resolved": "17%"}}}, "atoms_in_the_cell": {"Al": 31, "O": 60, "Y": 9}, "density_g_per_cm3": 3.741, "youngs_modulus_gpa": 130.963, "mean_coordination": 5.0, "mean_bond_length_angstrom": 1.951, "formation_energy_ev_per_atom": -3.381, "bulk_modulus_gpa": 97.237, "shear_modulus_gpa": 51.337, "failures": [], "structure_from_the_learned_potential": {"cubic_cell_side_angstrom": 10.494, "positions_angstrom": {"Al": [[5.012, 3.066, 3.43], [2.901, 8.532, 3.723], [7.068, 1.162, 5.64], [4.633, 2.973, 6.457], [5.108, 2.621, 9.654], [5.446, 6.555, 3.166], [0.087, 7.531, 4.015], [3.07, 8.509, 0.641], [5.299, 5.248, 8.097], [2.311, 2.861, 1.059], [8.589, 7.77, 1.181], [0.91, 1.052, 7.092], [9.252, 6.942, 6.499], [2.642, 0.429, 9.572], [8.108, 2.012, 8.045], [2.361, 3.324, 8.901], [4.83, 10.1, 5.809], [4.267, 0.894, 1.301], [1.081, 5.787, 1.382], [7.928, 3.21, 3.414], [9.827, 1.334, 3.992], [10.329, 2.254, 9.534], [1.617, 9.002, 6.475], [7.22, 7.875, 8.773], [8.188, 6.103, 3.742], [4.278, 7.791, 8.154], [5.844, 0.12, 8.433], [7.325, 4.396, 6.071], [5.822, 8.59, 0.596], [8.948, 9.692, 6.656], [2.036, 5.987, 7.305]], "O": [[3.772, 2.049, 2.624], [3.55, 3.43, 10.38], [5.837, 4.475, 9.607], [6.54, 9.36, 9.534], [1.376, 4.437, 8.003], [7.644, 7.008, 10.218], [5.619, 1.895, 0.816], [10.305, 5.826, 0.181], [9.924, 0.914, 0.051], [8.652, 2.986, 9.552], [7.658, 2.724, 6.463], [5.652, 4.467, 6.564], [4.939, 4.782, 2.878], [1.856, 5.294, 5.703], [7.626, 0.282, 7.381], [5.921, 6.922, 7.983], [4.358, 7.904, 9.943], [9.643, 6.143, 4.775], [0.866, 0.841, 3.323], [3.883, 3.215, 4.874], [3.654, 5.878, 8.321], [4.918, 9.348, 7.398], [1.47, 8.377, 4.819], [5.354, 7.046, 1.504], [5.243, 1.324, 6.333], [1.061, 3.221, 10.329], [0.178, 9.854, 7.201], [6.412, 10.068, 5.069], [0.34, 6.788, 7.321], [2.414, 0.094, 6.448], [9.672, 8.388, 2.746], [1.74, 1.58, 8.607], [8.406, 6.156, 2.036], [7.921, 3.343, 1.702], [2.262, 6.795, 0.443], [2.222, 8.899, 2.164], [6.522, 1.777, 8.892], [9.24, 8.42, 5.373], [1.092, 6.419, 3.014], [8.535, 8.158, 7.685], [6.512, 2.246, 3.995], [8.787, 0.721, 2.636], [7.408, 4.649, 4.33], [9.77, 8.636, 0.197], [1.981, 9.344, 9.944], [3.984, 3.152, 8.045], [3.91, 7.09, 3.87], [2.508, 1.087, 0.759], [6.843, 7.209, 3.999], [2.61, 7.833, 7.386], [7.278, 8.985, 1.574], [9.491, 3.037, 4.179], [4.333, 0.748, 9.334], [3.801, 9.871, 4.406], [4.508, 9.663, 1.227], [8.499, 5.337, 6.915], [8.845, 0.505, 5.236], [9.928, 1.959, 7.766], [2.109, 4.38, 1.919], [1.043, 2.201, 5.743]], "Y": [[2.574, 1.27, 4.487], [0.016, 4.08, 6.147], [2.794, 5.204, 3.878], [4.191, 5.624, 0.337], [0.494, 7.584, 9.419], [7.841, 1.36, 0.745], [0.355, 10.078, 1.518], [7.854, 9.346, 3.686], [8.232, 4.892, 0.173]]}}, "structure_relaxed_by_dft": {"cubic_cell_side_angstrom": 10.484, "positions_angstrom": {"Al": [[5.004, 3.066, 3.413], [2.895, 8.519, 3.722], [7.063, 1.16, 5.631], [4.626, 2.964, 6.456], [5.097, 2.616, 9.643], [5.432, 6.556, 3.181], [0.085, 7.535, 4.015], [3.078, 8.488, 0.64], [5.295, 5.24, 8.088], [2.305, 2.85, 1.077], [8.582, 7.767, 1.181], [0.912, 1.05, 7.086], [9.248, 6.941, 6.487], [2.64, 0.418, 9.548], [8.102, 2.011, 8.039], [2.356, 3.33, 8.909], [4.829, 10.085, 5.805], [4.254, 0.893, 1.296], [1.08, 5.778, 1.391], [7.926, 3.198, 3.407], [9.834, 1.336, 3.993], [10.327, 2.252, 9.519], [1.613, 8.988, 6.48], [7.212, 7.87, 8.758], [8.175, 6.097, 3.741], [4.28, 7.78, 8.139], [5.842, 0.122, 8.427], [7.318, 4.394, 6.067], [5.819, 8.58, 0.592], [8.938, 9.685, 6.646], [2.036, 5.978, 7.295]], "O": [[3.745, 2.067, 2.602], [3.545, 3.421, 10.382], [5.833, 4.463, 9.6], [6.534, 9.35, 9.524], [1.364, 4.441, 8.009], [7.621, 7.006, 10.211], [5.61, 1.895, 0.82], [10.297, 5.83, 0.185], [9.906, 0.907, 0.036], [8.651, 2.991, 9.532], [7.655, 2.722, 6.452], [5.645, 4.454, 6.56], [4.936, 4.784, 2.871], [1.84, 5.273, 5.7], [7.622, 0.283, 7.375], [5.918, 6.912, 7.965], [4.363, 7.891, 9.927], [9.631, 6.141, 4.77], [0.873, 0.835, 3.31], [3.887, 3.202, 4.869], [3.651, 5.866, 8.31], [4.921, 9.339, 7.396], [1.463, 8.388, 4.816], [5.326, 7.062, 1.523], [5.245, 1.317, 6.331], [1.057, 3.216, 10.333], [0.175, 9.852, 7.195], [6.416, 10.049, 5.072], [0.353, 6.816, 7.307], [2.414, 0.094, 6.459], [9.666, 8.383, 2.732], [1.73, 1.583, 8.606], [8.384, 6.158, 2.036], [7.916, 3.343, 1.696], [2.277, 6.775, 0.46], [2.227, 8.883, 2.158], [6.518, 1.777, 8.886], [9.238, 8.418, 5.36], [1.092, 6.424, 3.019], [8.526, 8.153, 7.672], [6.502, 2.237, 3.986], [8.777, 0.739, 2.64], [7.405, 4.637, 4.328], [9.756, 8.634, 0.188], [1.991, 9.32, 9.923], [3.974, 3.149, 8.042], [3.902, 7.081, 3.904], [2.499, 1.074, 0.743], [6.836, 7.205, 4.006], [2.634, 7.818, 7.353], [7.272, 8.991, 1.566], [9.493, 3.042, 4.173], [4.329, 0.756, 9.317], [3.799, 9.862, 4.399], [4.502, 9.656, 1.214], [8.488, 5.341, 6.915], [8.844, 0.512, 5.235], [9.924, 1.967, 7.751], [2.083, 4.362, 1.938], [1.036, 2.185, 5.723]], "Y": [[2.576, 1.264, 4.484], [0.004, 4.055, 6.155], [2.778, 5.193, 3.882], [4.206, 5.613, 0.342], [0.492, 7.573, 9.418], [7.83, 1.356, 0.741], [0.362, 10.075, 1.501], [7.854, 9.345, 3.675], [8.233, 4.89, 0.171]]}}, "run_times": ["melt and quench on the learned potential PET-MAD-S 1.6, 5 runs (100 atoms): 2,880 to 4,366 s each on 4 vCPUs (AMD EPYC, Intel Xeon).", "r²SCAN+rVV10 relaxation in VASP, 6 runs (100 atoms): 228 to 473 s each on 16 vCPUs (AMD EPYC, Intel Xeon).", "r²SCAN response to a field in VASP, 4 runs (100 atoms): 593 to 1,290 s each on 16 vCPUs (AMD EPYC, Intel Xeon).", "r²SCAN+rVV10 force constants in VASP, 4 runs (100 atoms): 442 to 601 s each on 16 vCPUs (AMD EPYC, Intel Xeon).", "r²SCAN+rVV10 elastic constants in VASP, 6 runs (100 atoms): 606 to 887 s each on 16 vCPUs (AMD EPYC, Intel Xeon).", "HSE06 levels in VASP, 4 runs (100 atoms): 138 to 214 s each on 16 vCPUs (AMD EPYC, Intel Xeon).", "r²SCAN optical spectrum in VASP, 4 runs (100 atoms): 358 to 426 s each on 16 vCPUs (AMD EPYC).", "melt and quench on the learned potential PET-MAD-S 1.6 (with VASP's single points, to correct its pressure) (100 atoms): 5,497 s on 4 vCPUs (AMD EPYC)."]}